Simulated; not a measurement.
{"formula": "FrMnFeF6", "space_group": "Imma", "property": "effective masses", "method": {"name": "r²SCAN+U without spin–orbit coupling or phonons, as the bare bands' conductivity masses, averaged over each edge's carriers at 300 K", "program": "The DFT code and BoltzTraP2 26.3.1", "known_error": "We have no test on magnets or on bands as narrow as its electrons', whose masses depend strongly on the functional and the U, and whose real carriers often hop as small polarons."}, "notes": ["A carrier's mass is the harmonic mean over directions.", "The distance to the next band is the least at one k-point, among the states within 0.1 eV of the edge.", "A density-of-states mass is that of one band with both spins which would hold as many carriers.", "The moments are held in their order, which a real crystal may have lost at 300 K. Another order, even of nearly the same energy, can halve or double a heavy mass.", "These masses can depend strongly on the U, and with the same U two codes differed by a quarter in one of our tests. Real carriers in such a crystal may hop as small polarons, which are left out.", "Coordinates of k are in the reciprocal axes of the conventional cell.", "The remaining notes are on the crystal's structure and ground state.", "Nearly all the compounds of Fr from which the hull is built are copies of like elements' compounds, so a missing competing phase is likelier than usual.", "In our tests on five chlorides and bromides, the gap in r²SCAN with a U was up to 1.5 eV too narrow. We have tested no fluoride, whose gap may be several eV too narrow.", "r²SCAN+U can choose the wrong magnetic order, or give one to a crystal that really has none."], "caution": "Some of these results are doubtful; see the notes after them.", "structure": {"cell": {"a": 7.544, "b": 7.519, "c": 10.63}, "sites": [["Fr", "4e", 0, 0.25, 0.6251], ["Mn", "4c", 0.25, 0.25, 0.25], ["Fe", "4a", 0, 0, 0], ["F", "4e", 0, 0.25, 0.3294], ["F", "4e", 0, 0.25, 0.9434], ["F", "16j", 0.1818, 0.0461, 0.1229]], "relaxed_in": "r²SCAN+U (U = 1.7 eV on Mn and 2.5 eV on Fe)", "starting_structure": "a guess, made by putting other elements into another crystal's structure, with its cell estimated from like compounds, by learned potentials and a fit to DFT's volumes"}, "values": {"electron_mass_mₑ": 7.5, "electron_masses_by_direction_mₑ": {"along b": 3.6, "along c": 12, "along a": 23}, "electron_density_of_states_mass_mₑ": 8.0, "effective_density_of_conduction_states_at_300_K_per_cm3": 5.7e+20, "conduction_bottom_at": "zone-boundary point k = (0, 0, 1)", "distance_to_the_next_conduction_band_of_its_spin_eV": 0.01, "distance_to_the_conduction_bottom_of_the_other_spin_eV": 2.64, "hole_mass_mₑ": 2.5, "hole_masses_by_direction_mₑ": {"along a": 1.1, "along c": 7.1, "along b": 7.6}, "hole_density_of_states_mass_mₑ": 1.9, "effective_density_of_valence_states_at_300_K_per_cm3": 6.4e+19, "valence_top_at": "zone-boundary point k = (0, 0, 1)", "distance_to_the_next_valence_band_of_its_spin_eV": 0.6, "distance_to_the_valence_top_of_the_other_spin_eV": 2.77}, "ground_state": {"method": "r²SCAN+U", "program": "dft", "energy_above_hull_meV_per_atom": 0, "magnetic_order": "ferrimagnetic"}, "notes_on_the_results": {"notes": ["The gap of these bands, 0.88 eV, is well under HSE06's, 1.82, but HSE06 can overstate the gaps of such compounds, so either may be the nearer."]}, "run_times": {"this_property": ["r²SCAN+U single point with band energies, 5 runs (18 atoms, 5×5×5 k-mesh, spin-polarised): from 37 s (bands at 38 k-points) to 2.4 min (bands at 320 k-points) on 16 vCPUs (Intel Xeon), summing to 7.8 min.", "BoltzTraP2, band interpolation and Boltzmann transport (18 atoms, 7 bands, 500 irreducible k-points): 5 s on 4 vCPUs (Intel Xeon).", "Together these used 2.1 vCPU-hours."]}}